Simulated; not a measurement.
{"formula": "Ca3Al2As4", "space_group": "C2/c", "property": "orbital make-up of the electronic states", "method": {"name": "r²SCAN, with Löwdin's projections of the states", "program": "our DFT code", "known_error": "In our tests on 61 crystals, our DFT code and VASP agreed within 0.05 eV on a centre and 1 point on a share nine times in ten, but another choice of orbitals often changes a share by 10 to 60% of itself, and typically moves a centre by 0.1 eV, or by 0.3 for an early metal's d and 0.7 for a metal's p."}, "notes": ["Our DFT code projects the states on free atoms' orbitals, made orthogonal by Löwdin's method, and our own script averages over energy, so counts and shares are approximate.", "A shell's centre is the mean energy of the middle 80% of its filled states, over all its element's atoms, and its marks are the means around their 10% and 90% points. Its count includes its share of the bonds, so a formally empty shell has one too.", "Energies are from the valence-band top, and states are counted down to −17 eV. A shell may have gaps between its marks, so its centre is a mean and needn't be a level. Weight in a distant band can pull a mark far out, and the centre too.", "The shares of the highest filled and the lowest empty state are means over any states that are degenerate with them. Those within 0.3 eV can differ, since a flatter band nearby can outweigh that state.", "The rest of the states lies in shells that aren't named, such as most elements' outer s, or in no orbital, as between the atoms. Most metals' empty p shells aren't projected on, so their neighbours' counts and shares take in part of that weight.", "The empty d shell of Ca is projected on for the shares, and not for the counts.", "The d shell of Ca is wide enough to take in part of the neighbours' states, so its weight in the filled states can be too high.", "The remaining notes are on the crystal's structure and ground state.", "The gap in r²SCAN is typically 20 to 30% too narrow, by our tests."], "structure": {"cell": {"a": 12.982, "b": 10.108, "c": 6.636, "beta": 90.79}, "sites": [["Ca", "4e", 0, 0.0988, 0.25], ["Ca", "8f", 0.1214, 0.372, 0.9758], ["Al", "8f", 0.2038, 0.1241, 0.5891], ["As", "8f", 0.1115, 0.3294, 0.4763], ["As", "8f", 0.1544, 0.088, 0.9381]], "relaxed_in": "r²SCAN", "starting_structure": "a calculated one from the Materials Project"}, "values": {"filled_shells": {"Al 3p": {"electrons_per_atom": 1.9, "centre_eV": null, "lower_mark_eV": null, "upper_mark_eV": -1.8}, "As 4s": {"electrons_per_atom": 1.6, "centre_eV": -10.55, "lower_mark_eV": -11.5, "upper_mark_eV": -6.7}, "As 4p": {"electrons_per_atom": 4.5, "centre_eV": -2.28, "lower_mark_eV": -4.7, "upper_mark_eV": -1.0}}, "shares_within_0.3_eV_of_the_valence_band_top_percent": {"As 4p": 90, "Ca 3d": 5, "Al 3p": 2, "As 4s": 1, "the rest": 3}, "shares_within_0.3_eV_of_the_conduction_band_bottom_percent": {"Ca 3d": 58, "Al 3p": 14, "As 4p": 8, "As 4s": 3, "the rest": 16}, "shares_of_the_highest_filled_state_percent": {"As 4p": 95, "Ca 3d": 1, "Al 3p": 1, "the rest": 3}, "shares_of_the_lowest_empty_state_percent": {"Ca 3d": 57, "Al 3p": 16, "As 4p": 12, "As 4s": 3, "the rest": 12}}, "ground_state": {"method": "r²SCAN", "program": "our DFT code", "energy_above_hull_meV_per_atom": 0, "magnetic_order": "none"}, "notes_on_the_results": {"notes": ["Part of Al 3p lies far down, among the s bands, which pull its lower mark down to −10.8 eV, and can pull its centre too, which comes out at −5.25 eV, so neither is given as a value."]}, "run_times": {"this_property": ["Our DFT code, r²SCAN single point with density of states, 2 runs (18 atoms, 4×4×4 k-mesh, 441-point k-mesh for the density of states): 35 to 48 s each on 16 vCPUs (AMD EPYC).", "Of these, the runs added for the analysis of the shells (methods run: r²SCAN) used 13 vCPU-minutes.", "Of these, the runs added for the analysis of the band edges (methods run: r²SCAN) used 9.3 vCPU-minutes.", "A calculation may also rest on runs that weren't added for it."]}}